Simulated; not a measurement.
{"formula": "CaSn(BO3)2", "space_group": "R-3", "property": "large polarons", "method": {"name": "r²SCAN, by Fröhlich's model and Feynman's solution of it, from the band masses, the Born charges and the vibrations at Γ", "program": "dft", "known_error": "In our tests on six simple semiconductors and halides, the electrons' coupling lay within 20% of the value that follows from measurements in five (listed by Devreese, arXiv:cond-mat/0004497) and was half of it in CuCl (whose measured phonon we took from memory), and holes, edges of d or f bands and compounds of Pb, Bi or Po weren't tested."}, "notes": ["Spin–orbit coupling is left out. Where an edge is made of the levels of Sn, other than s levels, it can change that carrier's mass severalfold, and the other values change with the mass.", "Masses are in electron masses, at the polar phonons' energy from each band edge, and α is the Fröhlich coupling. The model leaves out short-range forces, which can trap a carrier whatever its α.", "Here k is in the reciprocal vectors of the cell that is given.", "The remaining notes are on the crystal's structure and ground state.", "The gap in r²SCAN is typically 20 to 30% too narrow, by our tests."], "values": {"electron_frohlich_coupling": 2.66, "electron_polaron_binding_meV": 181, "electron_polaron_mass_m_e": 1.3, "hole_frohlich_coupling": 6.17, "hole_polaron_binding_meV": null, "hole_polaron_mass_m_e": null, "mean_longitudinal_polar_phonon_meV": 66}, "structure": {"cell": {"a": 4.867, "c": 16.107}, "sites": [["Ca", "3a", 0, 0, 0], ["Sn", "3b", 0, 0, 0.5], ["B", "6c", 0, 0, 0.2395], ["O", "18f", 0.0291, 0.733, 0.2419]], "relaxed_in": "r²SCAN", "starting_structure": "a measured one from the Crystallography Open Database"}, "ground_state": {"method": "r²SCAN", "program": "dft", "energy_above_hull_meV_per_atom": 0, "magnetic_order": "none"}, "notes_on_the_results": {"notes": ["ε∞ is 3.09 and ε₀ is 8.54, and 1/ε∞ − 1/ε₀, as a mean over directions, is 0.207. The longitudinal polar modes that screen most lie between 32 and 172 meV. One mean stands for them only roughly.", "Electrons, at Γ: the conductivity mass is 0.72, and α uses ⟨√m⟩² = 0.72. Summed over the polar modes, α is 2.66, and with a mean phonon of 66 meV the length √(ħ/2mω) is 9.0 Å. The polaron is bound by 181 meV, and its mass is 1.3.", "Holes, at the zone-boundary point k = (0.5, 0, 0.5): the conductivity mass is 3.3, and α uses ⟨√m⟩² = 3.9. Summed over the polar modes, α is 6.17, and with a mean phonon of 66 meV the length √(ħ/2mω) is 3.9 Å. The polaron is bound by 456 meV, and its mass is 45. With the band's anisotropy, the coupling adds to the polaron's mass, to first order, as α = 8.57 would in a round band. By direction and band, the masses run from about 1.1 to 13 or more, so one mass stands for them only roughly. The polaron's binding and mass count as no value, since so strongly coupled a carrier may well trap itself and hop, which a large polaron's model doesn't describe. Many carriers would lie further from the edge than the band was followed, so the conductivity mass and the polaron's mass are rough.", "Each band within 0.12 eV of an edge is calculated out to 0.4 Å⁻¹ from it, and interpolated smoothly between the calculated directions. The conductivity mass is from the carriers' mean squared speed in those bands, by Boltzmann's weights. Their kT is set to two fifths of the phonons' energy, so that a parabolic band's current would be carried at that energy.", "For the coupling and the range of masses, a band is taken as a parabola in each direction, which understates α and the polaron's mass where it flattens further out. Where it doesn't reach the phonons' energy, the parabola is fitted where it comes nearest to that, and is rough. In the coupling, a split-off band counts by its Boltzmann factor at 300 K, or is left out if it's over 0.04 eV away and flat in some direction. A polaron's mass is the conductivity mass times the factor that Feynman's whole solution gives for the ellipsoid that best fits its band."]}, "run_times": {"this_property": ["r²SCAN DFPT Γ-point phonons, permittivity and Born charges with their ground state (10 atoms, 98 k-points): 94 s on 16 vCPUs (Intel Xeon).", "r²SCAN single point with band energies, 3 runs (10 atoms, 98 k-points): from 2 s (bands at 4 k-points) to 12 s (bands at 189 k-points) on 4 vCPUs, summing to 21 s.", "Together these used 26 vCPU-minutes."]}}